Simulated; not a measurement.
{"material": "amorphous SiO₂/largely crystalline HfO₂ with an oxide layer of 75% Sc and 25% Y", "family": "dipole layers between amorphous silica and largely crystalline hafnia", "design": {"dopant": "Y", "codopant": "Sc", "share": 75}, "added_cations_1e14_per_cm2": {"Sc": 5.44, "Y": 1.81}, "method": "Learned potentials made this structure. NEP89 quenched the two films, and PET-MAD relaxed them, and then, with every mass set to 25 u, melted the middle of the stack at 5000 K, held it at 3200 K for 4.5 ps, cooled it to 1400 K in 9 ps and then to 100 K, and relaxed it. r²SCAN at 500 eV (PAW, Γ point, dipole correction) then relaxed it for up to 12 steps, towards 0.12 eV/Å. Atoms tagged 0 stayed where the potentials put them, and those tagged 2 moved as one body. The undoped stacks' and crystalline oxides' values were calculated beforehand in the DFT code, with the same PAW files. A threshold shift is the vacuum step of a blank, which is the same stack with a layer of HfO₂, less this stack's.", "check_against_measurements": "This method missed its check: for six elements, differences between mean shifts were 0.32 V off, where 0.25 was allowed and predicting no change gives 0.44. That supports a large change's direction, and not its size. The other quantities are unchecked. Measured with Sc alone, in other stacks: −0.05 V for a whole film of its oxide, with fixed charge taken out (Adachi et al., ECS Transactions 11(4), 157, 2007). Measured with Y alone, in other stacks: −0.14 V for 0.1 nm of its oxide, and −0.22 V for 0.7 nm (Zheng et al., IEEE Transactions on Electron Devices, 2022).", "limits": "There is no silicon channel, gate metal or fixed charge, and the layer was put at the interface by hand. The potentials have no explicit long-range electrostatics. PET-MAD's energies favour large dipoles more than r²SCAN's do, so it probably exaggerates differences between layers. The slab's free faces can set its gap. The melt's height is fixed by an assumed volume for each oxide, which the added thickness mostly repeats.", "note": "This is one small glass. Its step scatters from glass to glass by 0.6 to 1.2 V, depending on the layer, so only the mean of many is a prediction. A state's shares are as the DFT code divides it among the atoms, and another division would give other shares.", "zero_of_the_shifts": "The blank only adds HfO₂ to HfO₂, which should shift nothing, yet its vacuum step lies 0.26 ± 0.05 V from that of the stack with no layer, for an unknown cause. So the zero of these shifts is unsure by about that much, and those from the blank were mostly more negative than the measured ones. This layer's mean shift is negative from the blank and positive from the stack with no layer, so the calculation doesn't show which way it moves a threshold.", "threshold_shift_of_all_cells_V": {"mean": -0.136, "standard_error": 0.066, "cells": 128, "mean_from_the_stack_with_no_layer": 0.129}, "r2SCAN": {"vacuum_step_hafnia_less_silica_eV": -1.547, "slab_gap_eV": 3.746, "highest_filled_state_shares": {"O": 0.94, "Si": 0.01, "Hf": 0.02, "Y": 0.01, "Sc": 0.03}, "lowest_empty_state_shares": {"O": 0.39, "Si": 0.0, "Hf": 0.59, "Y": 0.0, "Sc": 0.01}, "threshold_shift_V": 0.181, "largest_force_left_eV_per_angstrom": 0.734, "dopants": {"Sc": {"effective_coordination_number": 5.23, "oxygen_bond_angstrom": 2.094, "share_of_its_oxygens_on_Si": 0.38, "share_of_its_oxygens_on_Hf": 0.67}, "Y": {"effective_coordination_number": 4.59, "oxygen_bond_angstrom": 2.247, "share_of_its_oxygens_on_Si": 0.55, "share_of_its_oxygens_on_Hf": 0.64}}, "Si_O_Si_bridges": 43, "oxygens_on_one_Si": 11, "O_O_bonds": 0}, "structure_from_the_learned_potentials": {"cell_angstrom": [10.5, 10.5, 29.0], "elements": "O O O O O Si Si O Si Si Si Si O O O O O O Si O O O Si O Si Si O Si Si O O O O O O Si O O O O Si O O O O Si Si Si O O O Si Si Si O O O O O O O Si O O O Si O O Si Si O O Hf O O O Hf Hf O O O O Hf O O Hf O O Hf O Hf O O O Hf O O O O O Hf Hf O O O O O O O Hf O O O O O O O Hf Hf Hf Hf O O O O O Hf O O Hf Hf O O Hf Hf O O Hf Hf O Hf Hf O O O O Y Sc Sc O O O O Sc Sc O O O O Sc O O Y Sc", "tags": "00011101110100101100001110110011101000110001010010101100001001111000111112211211212111211122221112222112222221121112112221112222221211211211122111111111111111111111", "positions_angstrom": [[0.65, 7.372, 8.768], [7.923, 1.244, 8.997], [8.606, 9.774, 5.984], [4.951, 3.72, 13.64], [3.163, 6.094, 14.595], [8.066, 6.67, 10.108], [7.054, 9.508, 6.426], [7.118, 6.764, 11.377], [8.273, 2.78, 9.316], [6.373, 3.837, 14.46], [3.577, 5.791, 7.358], [1.94, 6.015, 13.5], [9.646, 9.429, 8.291], [1.666, 3.479, 5.432], [8.98, 8.033, 10.284], [0.365, 2.667, 7.53], [1.176, 4.439, 10.377], [1.193, 4.71, 14.183], [6.63, 6.561, 7.162], [2.725, 1.775, 7.053], [2.504, 6.864, 6.759], [7.392, 6.573, 8.606], [3.99, 3.035, 12.42], [3.118, 0.005, 11.064], [8.254, 3.037, 12.07], [6.426, 0.661, 8.734], [5.431, 0.481, 9.929], [10.117, 4.284, 10.599], [10.016, 9.482, 6.723], [9.395, 3.806, 5.659], [9.79, 2.908, 9.815], [9.225, 5.505, 10.077], [5.562, 9.696, 12.162], [0.58, 0.2, 6.54], [4.857, 1.749, 12.036], [1.262, 1.297, 7.543], [8.175, 3.65, 7.972], [7.003, 2.709, 5.732], [7.433, 3.304, 10.662], [2.414, 6.031, 11.898], [0.353, 3.848, 6.383], [1.536, 0.612, 8.972], [5.041, 6.431, 7.45], [2.815, 2.505, 13.404], [3.737, 4.37, 6.613], [10.233, 7.531, 14.875], [5.783, 1.675, 6.042], [3.136, 2.977, 6.048], [9.622, 3.95, 12.126], [4.432, 2.27, 5.315], [0.604, 0.876, 11.492], [7.929, 3.869, 6.385], [2.622, 5.088, 10.487], [1.602, 0.069, 10.505], [6.676, 9.743, 7.999], [6.801, 7.912, 6.257], [5.627, 1.62, 7.676], [6.175, 0.134, 5.6], [6.519, 5.31, 15.065], [0.434, 5.36, 7.0], [0.163, 8.031, 6.306], [10.278, 8.521, 9.479], [0.886, 9.122, 10.475], [7.528, 3.411, 13.46], [10.209, 6.382, 16.095], [0.928, 6.899, 7.213], [2.892, 5.455, 8.79], [7.207, 5.324, 6.275], [4.728, 0.256, 11.356], [9.877, 0.577, 12.531], [3.673, 3.978, 11.125], [10.352, 8.818, 15.919], [10.276, 2.613, 18.136], [1.526, 0.202, 21.672], [10.27, 8.307, 23.683], [6.94, 6.528, 20.077], [6.925, 8.026, 18.587], [3.273, 1.618, 22.156], [8.703, 7.345, 14.35], [1.211, 8.942, 18.564], [6.775, 0.248, 23.627], [8.483, 1.269, 17.809], [10.271, 6.867, 22.159], [3.507, 9.525, 19.354], [3.898, 8.212, 16.468], [8.499, 5.157, 19.501], [5.022, 7.981, 21.869], [3.281, 4.134, 19.652], [10.309, 7.641, 17.874], [4.949, 1.862, 18.007], [5.023, 9.454, 23.257], [8.534, 5.453, 21.673], [3.272, 0.249, 23.629], [8.519, 7.979, 21.871], [1.718, 0.105, 19.577], [3.313, 1.403, 20.033], [6.445, 4.214, 19.056], [6.769, 8.307, 23.685], [5.022, 2.732, 21.865], [6.774, 5.497, 23.628], [5.023, 4.204, 23.256], [1.449, 5.219, 19.575], [5.655, 8.034, 14.334], [10.275, 5.498, 23.632], [3.273, 5.499, 23.63], [3.273, 8.309, 23.683], [8.534, 0.201, 21.673], [1.525, 5.451, 21.673], [10.275, 0.247, 23.63], [5.624, 9.504, 15.748], [7.317, 10.308, 15.174], [8.523, 2.73, 21.87], [10.205, 3.994, 19.811], [5.045, 7.328, 18.776], [3.048, 6.632, 20.033], [1.522, 7.98, 21.872], [6.643, 7.552, 16.607], [3.157, 7.865, 18.245], [3.271, 6.869, 22.158], [6.77, 6.868, 22.159], [1.523, 9.454, 23.258], [8.473, 6.546, 18.002], [10.368, 2.324, 16.167], [10.239, 1.094, 19.918], [5.027, 0.205, 21.672], [10.274, 3.057, 23.68], [8.523, 9.453, 23.258], [6.771, 3.058, 23.682], [1.525, 2.73, 21.869], [1.525, 4.203, 23.258], [8.391, 0.147, 19.575], [3.275, 3.058, 23.682], [6.766, 9.465, 20.068], [4.85, 5.442, 19.466], [6.772, 1.62, 22.157], [10.272, 6.603, 19.839], [5.936, 9.82, 17.795], [8.526, 4.203, 23.257], [5.136, 0.244, 19.45], [6.851, 1.554, 19.852], [6.856, 2.62, 17.867], [10.274, 1.616, 22.156], [5.024, 5.454, 21.671], [1.335, 3.999, 17.906], [1.595, 6.515, 17.853], [10.449, 1.245, 13.91], [9.304, 0.304, 15.579], [8.027, 6.294, 15.949], [4.205, 2.146, 15.111], [2.759, 3.072, 16.063], [9.272, 9.666, 12.971], [6.208, 2.855, 15.775], [4.014, 5.427, 17.312], [4.87, 6.679, 15.532], [3.081, 2.694, 18.248], [4.248, 0.316, 15.318], [8.567, 3.853, 17.83], [0.913, 7.279, 13.792], [8.587, 1.469, 12.062], [2.262, 5.099, 16.343], [1.537, 1.386, 18.11], [8.878, 9.046, 18.477], [7.244, 8.482, 12.792], [1.101, 2.761, 14.588]]}, "structure_after_r2SCAN": {"cell_angstrom": [10.5, 10.5, 29.0], "elements": "O O O O O Si Si O Si Si Si Si O O O O O O Si O O O Si O Si Si O Si Si O O O O O O Si O O O O Si O O O O Si Si Si O O O Si Si Si O O O O O O O Si O O O Si O O Si Si O O Hf O O O Hf Hf O O O O Hf O O Hf O O Hf O Hf O O O Hf O O O O O Hf Hf O O O O O O O Hf O O O O O O O Hf Hf Hf Hf O O O O O Hf O O Hf Hf O O Hf Hf O O Hf Hf O Hf Hf O O O O Y Sc Sc O O O O Sc Sc O O O O Sc O O Y Sc", "tags": "00011101110100101100001110110011101000110001010010101100001001111000111112211211212111211122221112222112222221121112112221112222221211211211122111111111111111111111", "positions_angstrom": [[0.65, 7.372, 8.768], [7.923, 1.244, 8.997], [8.606, 9.774, 5.984], [4.821, 3.989, 13.415], [2.928, 6.617, 14.161], [8.009, 6.709, 10.114], [7.054, 9.508, 6.426], [6.948, 6.939, 11.256], [8.303, 2.773, 9.293], [6.266, 4.163, 14.149], [3.577, 5.791, 7.358], [1.713, 6.611, 13.064], [9.646, 9.429, 8.291], [1.666, 3.479, 5.432], [8.977, 8.038, 10.285], [0.365, 2.667, 7.53], [1.146, 4.542, 10.464], [0.913, 5.321, 13.698], [6.63, 6.561, 7.162], [2.725, 1.775, 7.053], [2.504, 6.864, 6.759], [7.392, 6.573, 8.606], [3.822, 3.39, 12.217], [3.12, 0.033, 11.026], [8.218, 2.944, 12.032], [6.426, 0.661, 8.734], [5.56, 0.359, 10.025], [10.1, 4.305, 10.651], [10.016, 9.482, 6.723], [9.395, 3.806, 5.659], [9.812, 2.953, 9.804], [9.127, 5.506, 10.236], [5.432, 10.362, 12.525], [0.58, 0.2, 6.54], [4.602, 2.163, 11.567], [1.262, 1.297, 7.543], [8.175, 3.65, 7.972], [7.003, 2.709, 5.732], [7.444, 3.25, 10.626], [2.218, 6.57, 11.493], [0.353, 3.848, 6.383], [1.536, 0.612, 8.972], [5.041, 6.431, 7.45], [2.564, 2.965, 13.098], [3.737, 4.37, 6.613], [9.9, 8.328, 14.168], [5.783, 1.675, 6.042], [3.136, 2.977, 6.048], [9.639, 3.801, 12.158], [4.432, 2.27, 5.315], [0.659, 0.95, 11.502], [7.929, 3.869, 6.385], [2.515, 5.38, 10.393], [1.599, 0.095, 10.5], [6.676, 9.743, 7.999], [6.801, 7.912, 6.257], [5.627, 1.62, 7.676], [6.175, 0.134, 5.6], [6.408, 5.676, 14.621], [0.434, 5.36, 7.0], [0.163, 8.031, 6.306], [10.278, 8.525, 9.48], [0.852, 9.168, 10.478], [7.417, 3.448, 13.301], [10.054, 7.122, 15.542], [0.928, 6.899, 7.213], [2.892, 5.455, 8.79], [7.207, 5.324, 6.275], [4.638, 0.573, 11.353], [9.979, 0.646, 12.572], [3.684, 4.499, 11.066], [9.979, 9.5, 15.39], [9.917, 3.514, 17.566], [1.173, 1.092, 21.086], [9.917, 9.197, 23.097], [6.67, 7.499, 19.485], [6.587, 8.834, 17.876], [2.92, 2.508, 21.57], [8.413, 7.67, 13.875], [0.914, 9.847, 17.893], [6.422, 1.139, 23.041], [8.12, 2.202, 17.364], [9.918, 7.757, 21.573], [3.156, 10.378, 18.791], [3.668, 8.76, 15.838], [8.143, 6.081, 18.963], [4.669, 8.872, 21.283], [2.856, 4.997, 19.245], [10.066, 8.472, 17.214], [4.542, 2.68, 17.402], [4.67, 10.345, 22.672], [8.181, 6.343, 21.087], [2.92, 1.139, 23.043], [8.166, 8.869, 21.285], [1.36, 0.985, 18.992], [2.95, 2.26, 19.439], [6.148, 5.085, 18.696], [6.416, 9.198, 23.099], [4.669, 3.623, 21.28], [6.421, 6.388, 23.042], [4.67, 5.094, 22.67], [1.09, 6.136, 19.036], [5.394, 8.243, 13.762], [9.922, 6.388, 23.047], [2.92, 6.39, 23.044], [2.92, 9.199, 23.097], [8.181, 1.092, 21.087], [1.172, 6.342, 21.088], [9.922, 1.137, 23.044], [5.249, 9.977, 14.917], [7.138, 10.544, 14.672], [8.17, 3.62, 21.284], [9.794, 4.88, 19.228], [4.707, 8.085, 18.172], [2.713, 7.53, 19.443], [1.169, 8.87, 21.286], [6.345, 7.949, 16.071], [2.872, 8.743, 17.632], [2.918, 7.759, 21.572], [6.417, 7.759, 21.573], [1.17, 10.344, 22.672], [8.279, 7.452, 17.473], [9.903, 3.251, 15.612], [9.892, 1.949, 19.367], [4.674, 1.096, 21.086], [9.922, 3.948, 23.094], [8.17, 10.343, 22.672], [6.418, 3.949, 23.096], [1.173, 3.62, 21.283], [1.172, 5.094, 22.672], [8.052, 0.971, 19.02], [2.922, 3.948, 23.096], [6.414, 10.315, 19.388], [4.45, 6.224, 18.896], [6.419, 2.51, 21.571], [9.982, 7.513, 19.33], [5.487, 10.506, 17.091], [8.173, 5.094, 22.671], [4.788, 1.024, 18.78], [6.465, 2.381, 19.297], [6.495, 3.511, 17.471], [9.921, 2.507, 21.57], [4.671, 6.344, 21.086], [0.967, 4.876, 17.408], [1.362, 7.359, 17.29], [10.399, 1.412, 13.919], [8.827, 0.94, 15.489], [7.928, 6.67, 15.572], [3.931, 2.761, 15.042], [2.317, 3.785, 15.603], [9.495, 9.634, 12.877], [6.043, 3.267, 15.48], [3.762, 5.838, 16.888], [4.695, 7.052, 15.114], [2.711, 3.636, 17.76], [3.991, 0.961, 14.77], [8.134, 4.832, 17.174], [0.748, 7.898, 13.32], [8.582, 1.374, 12.068], [1.788, 5.807, 15.756], [1.134, 2.283, 17.548], [8.557, 10.015, 17.724], [7.061, 8.749, 12.492], [0.764, 3.32, 14.109]]}, "run_times": ["melt and quench of 2 cells with the learned potential PET-MAD, 64 runs (164 atoms): 3,015 to 5,520 s each on 4 vCPUs (AMD EPYC, Intel Xeon).", "r²SCAN relaxation, 128 runs (164 atoms): 101 to 997 s each on 16 vCPUs (AMD EPYC, Intel Xeon).", "HSE06 single point, 4 runs (164 atoms): 421 to 898 s each on 16 vCPUs (AMD EPYC, Intel Xeon)."]}